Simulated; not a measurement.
{"film": "amorphous In–Zn oxide (In:Zn = 1:3)", "defect": "one added H", "series": "Added H atoms in amorphous In–Zn oxide (In:Zn = 1:3), from site to site", "method": "Plane-wave PAW DFT in our DFT code, at the one k-point (¼, ¼, ¼) and at the film's own fixed lattice. r²SCAN found the structures, with the middle of a smooth cutoff at 330 eV in the searches and then at 540 eV. HSE06, DD-PBE0 and HISS are single points at those structures, at 510 eV. DD-PBE0 has 1/ε∞ = 0.252 of exact exchange, by the film's calculated ε∞, and HISS is a double range-separated hybrid. An even number of electrons was relaxed without spin, and then tested for a lower magnetic state in r²SCAN, but in the hybrids only at saddles with a narrow gap. \"HSE06, relaxed\" is no single point, but has each structure converged again in HSE06. At each charge DFT relaxed starting structures about the site, and for a full shell that stayed there a learned potential proposed more. The lowest form at the site was taken, which needn't be the lowest in the cell. Where hops were searched, it then settled, step by step, into any lower minimum that it reaches with its electrons kept, either over less than 0.2 eV or, if that minimum is no hop away, by a way no higher than its lowest hop. Values are for the settled form unless they say otherwise. H was searched throughout one sphere, of radius 3.5 Å about an O, so its forms lie at different places. At +1 it's a hydroxyl. At −1 it was searched as H⁻ on metal, and separately as a hydroxyl beside two electrons that metals trap within 4.2 Å of the H, and a level takes the lower of those in each method unless it says otherwise. That second search mostly began by drawing two metals together as the O between them made way. It had no learned potential, hops or settling, so how fast its form arises is unknown, and charge 0 wasn't started from it. A formation energy has the Fermi level at the conduction edge, counts O from ½O₂ and H from ½H₂ at rest, and has Kumagai and Oba's correction for a charge's images. A level (q/q′) is the Fermi level at which those charges tie. Levels are counted from the same method's conduction edge in the perfect cell, with its atoms at rest, so a negative one is in the gap and a positive one in the band. That edge is at Γ, from a 2×2×2 mesh. Electrons that spread over more than a quarter of the atoms are the band's, and give no value. Atoms' shares and charges, lengths and harmonic wavenumbers are r²SCAN's. A free energy adds the ideal gas and three modes for each atom that comes or goes, and no other change in the film's vibrations or edges. To see whether the glass itself had relaxed, each full shell's form was undone, with any missing O put back in the best of up to 25 holes. A form one hop away wasn't, and may include such a gain. It's the end of one of the lowest few hops, and others may end lower. In, Ga and Zn count as bonded to O within 2.65, 2.35 and 2.5 Å, and to H within 2.45, 2.2 and 2.25. A bond to O is broken or made if it passes that by 0.15 Å on both sides. Coordinates are in Å from the O, the vacant site, the H or the middle of two H.", "film's_making": "The film is modelled by 7 cubic, periodic and stoichiometric cells of 153 atoms, with no surface and no hydrogen of their own. A learned potential cooled each from a melt, at 30 K/ps from 1,900 to 700 K, at no pressure. Most compositions were cooled more slowly, but those like this one then tend to crystallise. 3 more of this film's cells were dropped for beginning to crystallise. r²SCAN relaxed the cells to zero pressure, though a cube keeps a shear stress of about 1 GPa, and aged them: it put a vacancy (neutral, and +2) or a proton at each O, or a hydride beside each metal atom, relaxed, undid that and relaxed again, and kept any form that was over 0.04 eV lower with no O–O or metal–metal bond. A wider search can still find lower ones. A sputtered or ALD film isn't made so, and its structure may differ.", "known_errors": "At 34 sites r²SCAN's search was repeated with twice the effort and another seed. Of their 60 forms, 49 kept their energy within 0.05 eV. Seven came out lower, by up to 0.4 eV (about 30% of r²SCAN's gap), and four higher, by up to 0.75. Forms in five compositions were relaxed again in cells eight times as large, in r²SCAN at the lower cutoff and with no new search. Some bare vacancies then gave their electrons to the band, and fell by 0.4 to 1.5 eV (30% of r²SCAN's gap or more), so the small cell can hold forms that a film wouldn't. They were all three neutral ones whose filled level lay within 0.3 eV of the conduction edge, three of 13 from there to 0.7, and seven of nine at +1 within 0.6, but none of 13 deeper forms. With electrons kept at the defect, 39 levels moved by 0.05 eV (root mean square; 4% of that gap), and 81 formation energies by 0.06, but 20 others, in which more than five atoms move over 0.5 Å, by 0.18 (15%). At the same structures, 16 r²SCAN levels differed in VASP by 0.04 eV, and 40 formation energies by 0.07 (root mean squares; 3 and 5% of the gap). From each method's conduction edge, 29 levels lay on average 0.57 eV higher in r²SCAN than in the RPA with G₀W₀'s edge, and 0.40 higher in HSE06 (19 and 14% of G₀W₀'s gap). DD-PBE0's and HISS's differed from the RPA's by 2 and 5% of it (root mean squares), though their gaps are 17% wider. Those tests were made before the hydroxyl was searched at −1. With about twice the starts its energy stayed within 0.05 eV at 17 of 24 sites, fell at six, by up to 0.3 eV (about 25% of r²SCAN's gap), and rose at one, by 0.4. A site then also starts from the whole cell's other minima, which lowered about one in eight, by a median of 0.3 eV and up to 1.2. Others may be missed by as much. In cells eight times as large, 20 forms with two electrons trapped beside one H were relaxed again too. Five of the nine whose filled level lay over r²SCAN's conduction edge or within 0.3 eV of it gave them to the band, but none of 11 deeper ones. With their electrons kept, their levels moved by 0.05 eV (root mean square; 3% of r²SCAN's gap). With the hydroxyl, 13 r²SCAN levels differed in VASP by 0.02 eV (2% of the gap), and 11 lay on average 0.57 eV over the RPA's, HSE06's 0.36 over, DD-PBE0's 0.04 under and HISS's 0.06 over (19, 12, 1 and 2% of G₀W₀'s gap). The correction for images puts its whole charge at the H, which by a model of two point charges lowers its level by about 0.02 eV.", "lab_check": "We found no measured thermodynamic level or formation energy of this defect in an amorphous film, so those and their trends with composition are unchecked. r²SCAN and HSE06 make H a shallow donor in crystalline ZnO, In₂O₃ and β-Ga₂O₃, as H or muonium is observed to be, while DD-PBE0 and HISS put its (+1/−1) level 0.3 eV under β-Ga₂O₃'s conduction edge. In dense amorphous InGaZnO₄ each method makes the lowest H⁺ stabler than the lowest H⁻ up to the conduction edge, in all eight cells, and in HSE06 no neutral atom was stable at any of 58 sites, as measured carriers and muons imply. A hydroxyl beside two trapped electrons, which was searched after that check, is stabler than the cell's lowest H⁺ at the edge in one of them in DD-PBE0 and HISS, and in none in r²SCAN or HSE06. With no bar set, H⁻'s filled level there (at the 50 or so sites where it stood out from the valence band) was on average 27% shallower in HSE06 than a measured state that grows with H but may be OH's, and 3 to 6% deeper in HISS and DD-PBE0. Five of hydrogen's harmonic wavenumbers in crystalline ZnO and In₂O₃ were 5.3% from measured ones in r²SCAN (root mean square, with the stretches' anharmonicity taken out), which just misses our bar of 5%. HSE06's gap of amorphous InGaZnO₄ is 21% under measured ones, and DD-PBE0's and HISS's are 8 to 9% over.", "cell": {"atoms": "In18 Zn54 O81", "side_Å": 12.39, "film's_density_g/cm³": 6.03}, "site": "cell 3, site 134, an O that was chosen at random, apart from its cell's others", "cell's_gap_eV": {"r²SCAN": 0.96, "HSE06": 2.08, "DD-PBE0": 2.78, "HISS": 2.95, "HSE06, relaxed": 2.13}, "calculated_static_permittivity_in_the_correction": 13.3, "charges": [{"charge": "+1", "starting_structures": "53, of which 7 went to another place or bonding", "hydrogen_is": "a hydroxyl", "hydrogen": [{"nearest_O_Å": 1.006, "next_O_Å": 1.67, "between_those_O_Å": 2.65, "nearest_O's_metals": "Zn at 1.97 Å (4 O), Zn at 2.07 Å (4 O), Zn at 2.15 Å (4 O)", "Bader_charge_e": 0.62}], "from_the_chosen_site_Å": 4.32, "film's_change": {"furthest_move": "Zn by 1.60 Å", "move_over_0.5_Å": "3 Zn and 1 O", "bonds_broken": "1 In–O and 4 Zn–O", "bonds_made": "4 Zn–O"}, "atoms_within_3.5_Å_xyz": "H 0.00 0.00 0.00; O 0.00 -0.36 0.94; O 0.12 1.01 -1.33; Zn 1.81 -1.13 1.03; Zn 0.00 1.52 2.00; Zn 2.07 0.95 -1.28; In -2.58 0.63 0.27; O -2.24 -0.77 -1.26; Zn -1.04 -1.94 1.78; In -0.76 -0.32 -2.73; O 2.14 -0.90 -1.84; O 2.92 0.42 0.53; O 0.97 2.79 0.87; In -0.35 3.00 -0.81; O -1.87 1.93 1.71", "H's_wavenumbers_cm⁻¹": [2920, 1168, 981], "formation_energy_eV": {"r²SCAN": -1.09, "HSE06": -0.91, "DD-PBE0": -0.61, "HISS": -0.62, "HSE06, relaxed": -0.9}, "of_which_the_images'_correction_in_r²SCAN_eV": 0.11, "to_add_for_a_free_energy_eV": {"for its H, against 0.05 bar of H₂": {"100 °C": 0.43}}}, {"charge": "0", "searched_without": "any start from the hydroxyl beside trapped electrons, which with one electron may be a form too, and the lowest", "starting_structures": "2, of which 1 gave electrons to the conduction band", "hydrogen_is": "H on metal", "hydrogen": [{"nearest_O_Å": 2.411, "its_metals": "Zn at 1.74 Å (4 O), Zn at 1.76 Å (4 O)", "Bader_charge_e": -0.22}], "from_the_chosen_site_Å": 2.31, "film's_change": {"furthest_move": "Zn by 0.18 Å"}, "formation_energy_eV": {"r²SCAN": 1.84, "HSE06": 2.26, "DD-PBE0": 2.27, "HISS": 2.4}}, {"charge": "−1", "searched_as": "H⁻ on metal", "starting_structures": "45, of which 7 went to another place or bonding and 4 gave electrons to the conduction band", "hydrogen_is": "H on metal", "hydrogen": [{"nearest_O_Å": 2.446, "its_metals": "Zn at 1.67 Å (3 O), Zn at 1.71 Å (4 O)", "Bader_charge_e": -0.45}], "from_the_chosen_site_Å": 2.19, "film's_change": {"furthest_move": "Zn by 0.60 Å", "move_over_0.5_Å": "1 Zn", "bonds_broken": "2 Zn–O", "bonds_made": "1 Zn–O"}, "atoms_within_3.5_Å_xyz": "H 0.00 0.00 0.00; Zn -0.59 0.27 -1.54; Zn 1.48 0.73 0.46; O 1.35 -0.81 1.87; Zn 1.35 -2.05 0.24; O 2.37 -0.69 -0.69; O -2.08 1.35 -0.69; O -1.51 0.71 1.98; Zn -2.62 -0.43 0.35; O -1.97 -1.19 -1.44; Zn -1.35 2.28 0.81; O 1.27 2.61 -0.35; O 0.97 0.91 -2.61; Zn 1.68 -0.97 -2.59; In -0.19 -0.46 3.22; O -0.06 -3.32 0.04", "H's_wavenumbers_cm⁻¹": [1611, 1039, 593], "highest_filled_Kohn–Sham_level_with_over_8%_on_H,_where_near_or_over_the_valence_edge_eV": {"r²SCAN": -0.5, "HSE06": -1.44, "DD-PBE0": -2.13, "HISS": -2.18, "HSE06, relaxed": -1.5}, "formation_energy_eV": {"r²SCAN": 1.3, "HSE06": 1.1, "DD-PBE0": 0.78, "HISS": 0.64, "HSE06, relaxed": 1.06}, "of_which_the_images'_correction_in_r²SCAN_eV": 0.12, "to_add_for_a_free_energy_eV": {"for its H, against 0.05 bar of H₂": {"100 °C": 0.32, "250 °C": 0.44}}}, {"charge": "−1", "searched_as": "a hydroxyl beside two trapped electrons", "starting_structures": "97, of which 58 gave electrons to the conduction band, 3 trapped their charge elsewhere in the film and 2 went to another place or bonding", "hydrogen_is": "a hydroxyl", "hydrogen": [{"nearest_O_Å": 1.014, "next_O_Å": 1.49, "between_those_O_Å": 2.47, "nearest_O's_metals": "Zn at 1.97 Å (4 O), Zn at 1.99 Å (5 O), Zn at 2.02 Å (3 O)", "Bader_charge_e": 0.62}], "trapped_electrons": {"of_the_highest_filled_level": "In with 3 O has 22% (and gains 0.80 e), Zn with 3 O has 14% (and gains 0.30 e)", "closest_of_those_metals": "In–Zn at 2.57 Å, against 3.32 in the perfect film"}, "from_the_chosen_site_Å": 2.51, "film's_change": {"furthest_move": "O by 1.72 Å", "move_over_0.5_Å": "2 O and 1 Zn", "bonds_broken": "2 In–O and 2 Zn–O", "bonds_made": "1 Zn–O"}, "atoms_within_3.5_Å_xyz": "H 0.00 0.00 0.00; O 0.43 0.40 -0.83; O -0.89 -0.19 1.17; Zn -0.86 1.95 -0.72; Zn -1.98 -1.21 -0.22; Zn 2.37 0.41 -0.38; O 1.99 -1.20 1.02; Zn 0.24 -0.46 -2.59; In 0.57 -1.04 2.52; O -1.36 -1.54 -2.07; Zn 2.09 -2.51 -0.49; In -2.19 1.19 2.19; O 0.20 3.43 0.04; O 2.33 2.34 -1.13", "H's_wavenumbers_cm⁻¹": [2727, 1188, 1024], "trapped_electrons'_Kohn–Sham_level_eV": {"r²SCAN": -0.26, "HSE06": -0.94, "DD-PBE0": -1.61, "HISS": -1.5, "HSE06, relaxed": -0.97}, "formation_energy_eV": {"r²SCAN": 1.1, "HSE06": 0.81, "DD-PBE0": 0.49, "HISS": 0.38, "HSE06, relaxed": 0.78}, "of_which_the_images'_correction_in_r²SCAN_eV": 0.09, "to_add_for_a_free_energy_eV": {"for its H, against 0.05 bar of H₂": {"100 °C": 0.42}}, "relaxed_at_+1,_in_r²SCAN_at_the_lower_cutoff": {"over_the_form_given_at_+1_eV": 1.48, "film's_furthest_atom_from_its_first_place_Å": 1.65}}], "level_(+1/−1)_from_the_conduction_edge_eV": {"r²SCAN": 1.1, "HSE06": 0.86, "DD-PBE0": 0.55, "HISS": 0.5, "HSE06, relaxed": 0.84}, "that_level_with_each_form_at_−1_eV": {"searched as H⁻ on metal": {"r²SCAN": 1.2, "HSE06": 1.0, "DD-PBE0": 0.69, "HISS": 0.63, "HSE06, relaxed": 0.98}, "searched as a hydroxyl beside two trapped electrons": {"r²SCAN": 1.1, "HSE06": 0.86, "DD-PBE0": 0.55, "HISS": 0.5, "HSE06, relaxed": 0.84}}, "stable_charge_at_the_conduction_edge,_before_any_hop": {"r²SCAN": "+1", "HSE06": "+1", "DD-PBE0": "+1", "HISS": "+1", "HSE06, relaxed": "+1"}, "those_methods_agree_on_it": true, "notes": ["At charge +1, it settled outside the places or the bonding that were searched, and the values are for where it went.", "At charge +1, the film doesn't go back once the defect is undone, but in r²SCAN stays 0.14 eV over where it began.", "At charge 0, in relaxed HSE06, the electrons lie in the conduction band, so there is no value.", "At charge 0, the program warns of gap_may_close in relaxed HSE06.", "At charge 0, relaxing in HSE06 led to another structure, with a move of 2.2 Å, so that has no value.", "In the second form at −1, in r²SCAN, the highest filled level lies over the conduction edge or within 0.3 eV of it, so in a larger cell the band may take its electrons."], "note_on_the_runs": "A run of rough relaxations has up to four, with the time of all and the steps of the longest.", "run_times": ["rough r²SCAN relaxations of a search, in our DFT code, 29 runs (153 to 154 atoms): 44 to 585 s each on 8 vCPUs (AMD EPYC, Intel Xeon).", "relaxations with a learned potential, and not DFT, 2 runs (154 atoms): 6 s each on one shared H100.", "rough r²SCAN relaxations of a search, in our DFT code, 31 runs (153 to 154 atoms): 51 to 1,299 s each on 4 vCPUs (AMD EPYC, Intel Xeon).", "r²SCAN relaxation and single point, in our DFT code, 5 runs (153 to 154 atoms): 180 to 537 s each on 8 vCPUs (AMD EPYC, Intel Xeon).", "single points in HSE06, DD-PBE0, HISS, with the search for lower states, in our DFT code, 3 runs (154 atoms): 1,380 to 2,922 s each on 16 vCPUs (AMD EPYC, Intel Xeon).", "HSE06 relaxation and single point, in our DFT code, 2 runs (154 atoms): 952 to 6,936 s each on 16 vCPUs (Intel Xeon).", "r²SCAN force constants by finite differences, in our DFT code, 3 runs (154 atoms): 260 to 1,091 s each on 8 vCPUs (AMD EPYC, Intel Xeon).", "HSE06 relaxation and single point, in our DFT code, 2 runs (154 atoms): 21 to 31 s each on one H100.", "the molecule H₂ in each method, in our DFT code (2 atoms): 55 s on one H200.", "single points in HSE06, DD-PBE0, HISS, with the search for lower states, in our DFT code (154 atoms): 38 s on one H100.", "r²SCAN relaxation and single point, in our DFT code (153 atoms): 11 s on one H200.", "single points in HSE06, DD-PBE0, HISS, with the search for lower states, in our DFT code (153 atoms): 33 s on one H200.", "HSE06 relaxation and single point, in our DFT code (153 atoms): 17 s on one H200.", "single points in r²SCAN, HSE06, DD-PBE0, HISS, with the search for lower states, in our DFT code (153 atoms): 92 s on one H200.", "single points in HSE06, with the search for lower states, in our DFT code (153 atoms): 29 s on one H200."]}